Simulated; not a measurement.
{"formula": "ScPd14In", "space_group": "P4/mmm", "property": "Bader charges", "method": {"name": "r²SCAN, with Bader's analysis of the density", "program": "our DFT code", "known_error": "In our tests on over 100 crystals, our DFT code's and VASP's mean charges of an element differed by 0.01 e in the median, and by about 0.3 e at most, in perchlorates, where our DFT code's match a calculation with all the electrons."}, "notes": ["Sites are numbered by element in the order of the structure's list, and are given only where an element's atoms differ by 0.05 e or more.", "A Bader charge is not an oxidation state: in a salt it's usually smaller, and in an alloy it also counts how the atoms share the space.", "Our own script averages the atoms' charges, and gives any maximum of the density on a bond between two like atoms of a non-metal or metalloid to those atoms.", "Electrons between the atoms, as in an electride, count as an atom's unless the density has a maximum there."], "values": {"mean_charges_e": {"Sc": 1.67, "Pd": -0.18, "In": 0.88}, "charges_of_unlike_sites_e": {"Pd1": -0.02, "Pd2": -0.03, "Pd3": -0.05, "Pd4": -0.36, "Pd5": -0.21}, "mean_basin_volumes_Å3": {"Sc": 9.7, "Pd": 15.9, "In": 14.1}}, "structure": {"cell": {"a": 5.588, "c": 7.877}, "sites": [["Sc", "1a", 0, 0, 0], ["Pd", "1b", 0, 0, 0.5], ["Pd", "1d", 0.5, 0.5, 0.5], ["Pd", "2e", 0, 0.5, 0.5], ["Pd", "2f", 0, 0.5, 0], ["Pd", "8r", 0.2486, 0.2486, 0.251], ["In", "1c", 0.5, 0.5, 0]], "relaxed_in": "r²SCAN", "starting_structure": "a calculated one from the Alexandria database"}, "ground_state": {"method": "r²SCAN", "program": "our DFT code", "energy_above_hull_meV_per_atom": 19, "magnetic_order": "none"}, "run_times": {"this_property": ["Our DFT code, r²SCAN single point with Bader charges (16 atoms, 864 k-points): 54 s on 16 vCPUs (Intel Xeon)."]}}